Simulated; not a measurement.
{"formula": "TiRu", "space_group": "Pm-3m", "property": "relaxed structure and ground state", "method": {"name": "PBE0", "program": "dft", "in_general": "The crystal is relaxed with density functional theory in a plane-wave PAW code, using PBE0, a hybrid functional with a quarter of exact exchange, with spin. DFT starts from a learned potential's guess (PET-MAD or PET-OMat) where that lies near the starting structure, and from the starting structure too where the guess goes far. A few collinear magnetic orders are tried wherever a moment survives, and the relaxation keeps the starting symmetry unless such an order lowers it. All this is at 0 K, for perfectly ordered crystals, without zero-point energy, spin–orbit coupling, a Hubbard U or long-range dispersion forces. Here r²SCAN relaxes each crystal first and searches its magnetic orders. PBE0 then relaxes it again on a coarser k-mesh, and its energy is corrected to the usual mesh by the change that r²SCAN shows between the two. In HSE06, where we tested it, that leaves an error of about 2 meV per atom in an insulator, and up to 20 in a metal. Where both functionals give a crystal no moments and a gap of over 0.15 eV, and r²SCAN shows that the coarser mesh displaces its structure, that is corrected in the same way."}, "notes": ["PBE0 began from r²SCAN's result, and ran on a coarser k-mesh. Its energy is corrected to the usual mesh by the change that r²SCAN shows between the two, which in a metal leaves it uncertain by 5 to 20 meV per atom."], "values": {"volume_Å3_per_atom": 14.28, "density_g_per_cm3": 8.66, "band_gap_eV": 0.0, "magnetic_order": "none"}, "structure": {"cell": {"a": 3.056}, "sites": [["Ti", "1a", 0, 0, 0], ["Ru", "1b", 0.5, 0.5, 0.5]], "relaxed_in": "PBE0", "starting_structure": "a measured one from the Crystallography Open Database", "before_relaxation": {"space_group": "Pm-3m", "cell": {"a": 3.07}, "sites": [["Ti", "1a", 0, 0, 0], ["Ru", "1b", 0.5, 0.5, 0.5]]}}, "measured": ["Measured at an unlisted temperature: a = 3.070 Å (Russian Metallurgy, page 155, 1973; COD 1537946). The relaxed volume is 1.4% smaller."], "notes_on_the_results": {"notes": ["Relaxed TiRu: space group Pm-3m, 2 atoms in the primitive cell, 14.28 Å³ per atom, 8.66 g/cm³", "Neighbours: Ti has 8 Ru at 2.65 Å and 6 Ti at 3.06 Å. Ru has 8 Ti at 2.65 Å and 6 Ru at 3.06 Å.", "Formation energy: −1.039 eV per atom, from ω-Ti (space group P6/mmm; PBE0 puts this form 12 meV per atom lower than hcp Ti) and hcp Ru (space group P6_3/mmc).", "Magnetism: no moments. No lower state with moments came from a search in r²SCAN, or from a start with high spins in PBE0.", "r²SCAN had relaxed the crystal to 14.42 Å³ per atom.", "Band gap (PBE0): none, so it is a metal."]}, "run_times": {"this_calculation": ["r²SCAN single point, 6 runs (2 atoms): from 3 s (500 k-points, spin-polarised) to 6 s (2,048 k-points, spin-polarised, light settings) on 4 vCPUs, summing to 26 s.", "r²SCAN relaxation, 2 runs (2 atoms, 4 steps): 6 s (3,456 k-points) and 8 s (6,750 k-points) on 4 vCPUs (AMD EPYC).", "PBE0 single point, 3 runs (2 atoms, 1,458 k-points): from 46 s to 1.9 min (spin-polarised) on 16 vCPUs (AMD EPYC), summing to 3.7 min.", "PBE0 relaxation (2 atoms, 1,458 k-points, 4 steps): 3.6 min on 16 vCPUs (Intel Xeon).", "Together these used 2.0 vCPU-hours."]}}